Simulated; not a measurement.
{"fragment": "Mo((CH3)3CNH2)N", "formula": "MoC4H11N2", "face": "β-Mo₂N(001)", "about": "Part of a network of reactions for the thermal atomic layer deposition of Mo2N on itself. The slab was cut from the crystal at rev-vdW-DF2's lattice (a = 4.244, c = 7.987 Å), and is 10.3 Å thick, with its lowest 67% of atoms held and Mo and N outermost. In rev-vdW-DF2 it had the lowest surface energy of 12 endings with the film's own formula, of 8 low-index faces that aren't polar, each in its smallest cell. In rev-vdW-DF2's tests of this slab with Cl, CO and an adatom, a finer k-mesh than the energies' moved an energy of adsorption by up to 0.03 eV (1.3%), a wider cell (where the site was the same) by 0.01 eV (0.4%), and more held layers by 0.01 eV (0.6%), where the percentages are of those energies' mean size. In rev-vdW-DF2 3.5% of the bulk crystal's phonon modes are imaginary, down to 125i cm⁻¹, so it may distort, though this slab didn't. By that functional's static energies this ending would take up more N wherever the film is stable, so a lone fragment here binds to a face that would probably be partly covered. Vibrations are taken on a rigid slab, so by the reduced mass the stretch of a bond to one of its N, other than H's, can be a quarter or more too low. The film is taken to be this form of the crystal, though it may grow in another, or be amorphous.", "method": "Plane-wave PAW DFT. rev-vdW-DF2 made the structures and vibrations, from starts that learned potentials proposed, and r²SCAN+rVV10, optB88-vdW and RPBE are single points on those structures. optB88-vdW is close kin to rev-vdW-DF2, so their agreement shows little, and RPBE has no dispersion, so it binds large fragments too weakly. A star marks what is adsorbed. Each fragment is alone in its cell on a clean face, where a film that grows is crowded and rough. Energies are electronic, with no zero-point energy unless they say so. The slab is Mo72N36, with its lowest 72 atoms held, in a cell of 1.08 nm² by 30 Å, with a dipole correction. Its k-mesh is 2×2 shifted for structures and 3×3 shifted for energies, which are extrapolated from a Gaussian smearing of 0.2 eV. Each energy had a search for lower electronic states. rev-vdW-DF2's also tested for a magnet, and the other methods have spin only where it found one. Free molecules and solids were relaxed in rev-vdW-DF2 too, in cells and meshes of their own, and each method has one cutoff for them and the slab. Atoms count as bonded within 1.22 times the sum of their covalent radii plus 0.1 Å, and hollows of different stacking aren't told apart. Wavenumbers are with the slab held still, so by the reduced mass the stretch of a bond to one of its atoms is too low, by up to about half where that atom is much the lighter.", "search": "The learned potential PET-MAD relaxed 112 starts, which were made by docking it at random sites. It then tried 96 changes to the lowest. Another learned potential relaxed 144 more starts. DFT relaxed 5 of the proposed structures.", "known_errors": ["Against 9 binding energies of H, O and small molecules on Ru, Rh and Ir, derived from measurements, the mean absolute error was 0.33 eV (29% of the mean size) in rev-vdW-DF2, 0.49 (43%) in r²SCAN+rVV10, 0.33 (29%) in optB88-vdW and 0.29 (25%) in RPBE. In rev-vdW-DF2, all of them were too strong. RPBE's error is mostly that of NH₃ and two alkanes, which it binds too weakly or not at all. In rev-vdW-DF2, 7 differences between them of over 0.2 eV (0.61 on average) were 25% off, and 100% had the right sign. So rev-vdW-DF2 missed our pass mark (0.2 eV and 25%, with differences under 50% off and 85% right in sign). Trends between faces are barely tested. No measured case had a halogen, a precursor or a large ligand, or was on Mo or a compound.", "In all 26 whole reactions that were checked against tabulated enthalpies (of metal halides, carbonyls and RuO₄), all four methods put the way from the gaseous precursor to the film too far uphill, by a mean 1.6 to 1.9 eV a molecule (47% to 57% of the mean size). Their spread doesn't show this error, and how it's shared among the steps is unknown.", "A random 75 early fragments were searched again, about three times as hard and from another seed. In rev-vdW-DF2 that found a state over 0.1 eV lower (3% of a mean formation energy) in 6 of them, by at most 0.8 eV. The larger ones among them had had about 50 to 65 starts on PET-MAD, where later ones have 112."], "formation_energy_eV": {"reaction": "Mo(solid) + 4 CH4(g) + 2 NH3(g) → Mo((CH3)3CNH2)N* + 5.5 H2(g)", "rev-vdW-DF2": 2.07, "r²SCAN+rVV10": 2.37, "optB88-vdW": 1.88, "RPBE": 4.0, "range": "2.12 eV, 82% of their mean size (0.49 eV without RPBE)", "signs": "agree"}, "in_rev-vdW-DF2": {"bonded": "Mo to 4 Mo and 1 N; N to 2 Mo", "bonds_to_the_slab_Å": {"Mo1–Mo(s)": [2.43, 2.5, 3.01, 3.09], "Mo1–N(s)": [2.62], "N18–Mo(s)": [2.1, 2.11]}, "own_bonds_Å": {"C2–C6": 1.53, "C6–C7": 1.53, "C6–C11": 1.53, "Mo1–N15": 2.23, "C6–N15": 1.51, "Mo1–N18": 1.83}, "bader_charge_e": -0.27, "bader_charges_e": {"Mo1": 0.84, "C2": 0.01, "C6": 0.32, "C7": 0.02, "C11": 0.01, "N15": -1.04, "N18": -1.18}, "work_function_eV": {"clean": 4.15, "with_it": 2.99}, "d_band_centre_of_the_bonded_atoms_when_clean_eV": -0.3, "largest_move_of_a_slab_atom_Å": 0.22, "wavenumbers_cm-1": "39 47 52 92 101 130 182 189 223 249 274 281 317 326 366 403 429 439 523 591 729 736 878 910 915 939 986 997 1074 1099 1191 1241 1298 1356 1361 1387 1423 1425 1433 1447 1458 1462 1560 2931 2933 2939 2997 2999 3002 3011 3015 3021 3286 3350", "poses_and_their_eV_above_it_on_the_structures_mesh": [["Mo to 4 Mo and 1 N; N to 2 Mo", 0.0], ["Mo to 4 Mo; N to 2 Mo", 0.01], ["Mo to 4 Mo; N to 2 Mo", 0.02]], "structure_Å": "Mo1 0.00 0.00 1.38; C2 -2.43 -0.40 3.88; H3 -3.04 -0.05 4.73; H4 -2.93 -1.28 3.44; H5 -2.39 0.39 3.12; C6 -1.02 -0.76 4.38; C7 -1.08 -1.85 5.44; H8 -0.08 -2.13 5.78; H9 -1.65 -1.51 6.32; H10 -1.58 -2.75 5.05; C11 -0.30 0.48 4.91; H12 -0.24 1.26 4.13; H13 0.72 0.24 5.24; H14 -0.85 0.89 5.77; N15 -0.23 -1.27 3.20; H16 -0.66 -2.13 2.84; H17 0.71 -1.53 3.51; N18 0.05 1.83 1.34; Mo(s) 1.42 2.25 -0.20; Mo(s) -1.56 -0.73 -0.34; N(s) 0.03 -2.19 -0.06; Mo(s) -1.35 2.19 -0.19; Mo(s) 1.76 -0.73 -0.23"}, "run_times": ["a search for a fragment's poses with the learned potential PET-MAD (126 atoms): 920 s on 16 vCPUs (AMD EPYC).", "relaxations with a learned potential, and not DFT (126 atoms): 38 s on one shared H100.", "rev-vdW-DF2 relaxation of a slab, 6 runs (108 to 126 atoms): 56 to 1,564 s each on 16 vCPUs (AMD EPYC, Intel Xeon).", "rev-vdW-DF2 single point on a slab, with a search for lower electronic states, 4 runs (108 to 126 atoms): 44 to 1,438 s each on 16 vCPUs (AMD EPYC, Intel Xeon).", "r²SCAN+rVV10 single point on a slab, with a search for lower electronic states, 2 runs (108 to 126 atoms): 206 to 226 s each on 16 vCPUs (AMD EPYC).", "optB88-vdW single point on a slab, with a search for lower electronic states, 2 runs (108 to 126 atoms): 107 to 155 s each on 16 vCPUs (Intel Xeon).", "RPBE single point on a slab, with a search for lower electronic states, 2 runs (108 to 126 atoms): 61 to 107 s each on 16 vCPUs (AMD EPYC).", "rev-vdW-DF2 force constants of an adsorbate by finite differences in the DFT code, 3 runs (126 atoms): 832 to 3,037 s each on 16 vCPUs (AMD EPYC, Intel Xeon)."]}